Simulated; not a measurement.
{"material": "amorphous Si₀.₈La₀.₂O₁.₁₆N₀.₅ on GaN", "family": "amorphous insulators on GaN and silicon carbide", "design": {"channel": "GaN", "host": "Si", "guest": "La", "share": 0.2, "nitrogen": 0.3}, "what": "one periodic stack of amorphous Si₀.₈La₀.₂O₁.₁₆N₀.₅ and GaN(0001), with two interfaces", "formula": "Ga120La9H18N145O57Si36", "method": "Quenched from the melt with the learned potential PET-MAD, and partly relaxed in r²SCAN with the channel's inner planes held. The barriers use this stack's line-up, HSE06 edges for the channel, and dielectric-dependent PBE0 edges for the vibrating glass. The channel is two mirrored halves, whose backs are capped with hydrogen and face each other across a gap.", "check_against_measurements": {"summary": "Barriers for holes were compared with 18 photoemission values from three groups, mostly of simple oxides on GaN. A change of insulator within one group's values was 0.63 eV off, against 1.03 eV for predicting no change, but among the metal oxides alone it was hardly better than predicting no change. Barriers for electrons failed the same check (1.6 eV off, no better than no change), and oxynitrides, the interface's own dipole and the other properties are unchecked.", "properties": {"barrier for holes": {"bar": "missed, with an error in a change of 0.63 eV, where 0.5 was allowed and predicting no change gives 1.03", "least_change_taken_as_resolved": "0.65 eV"}}, "failed": {"barrier for electrons": "an error in a change of 1.63 eV, against a bar of 0.50 and 1.60 for predicting no change"}}, "known_limit": "Against 12 measured cases on GaN and SiC, ten of this method's conduction edges were within about 0.8 eV, as often high as low. MgO's was about 3 eV too low, and that of an oxide of Al and Ti 1.5 eV too high. So a change in the barrier for electrons between insulators was no better than predicting none.", "caveats": ["By our own rule, a cell is partly crystallised if its cations' strongest Bragg peak is over half a perfect crystal's. Glassy ones have 0.15 to 0.4 of it, and some lie between.", "The hybrid's gaps of these glasses can miss those of real films by about 2 eV either way. Silica's is 9.9 eV against a measured 8.9 (Afanas'ev and Stesmans, 2000), and MgO's barriers on GaN are 2.3 eV for holes and 0.1 for electrons, against a measured 1.2 and 2.8 (Supardan and colleagues, 2019)."], "against_photoemission": "This very pair wasn't compared. In the check's SiO₂ on GaN, the barrier for holes is within 0.1 eV of the median of 2 series of measurements (whose values span 1.2 eV). Nitrogen moves the valence edge, and this design may miss by another amount.", "quench_ps": 13.8, "partly_crystallised": false, "strongest_bragg_peak_of_the_cations": 0.178, "barriers_ev": {"electrons": 2.554, "holes": 0.372}, "r2scan_gap_at_one_k_point_ev": 1.203, "largest_force_left_ev_angstrom": 0.137, "structure_from_learned_potential": {"lattice_angstrom": [[9.567, 5.524, 0.0], [-9.567, 5.524, 0.0], [0.0, 0.0, 46.515]], "sites_fractional": [["Ga", 0.9977, 0.4957, 0.6051], ["Ga", 0.1681, 0.8272, 0.6036], ["Ga", 0.0088, 0.9986, 0.5993], ["Ga", 0.1716, 0.3404, 0.6028], ["Ga", 0.3371, 0.6658, 0.6005], ["Ga", 0.3222, 0.154, 0.6061], ["Ga", 0.4981, 0.4971, 0.6018], ["Ga", 0.6703, 0.8277, 0.5988], ["Ga", 0.5037, 0.9937, 0.6015], ["Ga", 0.6607, 0.328, 0.6011], ["Ga", 0.8235, 0.6549, 0.6066], ["Ga", 0.8464, 0.1694, 0.604], ["N", 0.1654, 0.6601, 0.5902], ["N", 0.3357, 0.9946, 0.5899], ["N", 0.1673, 0.1708, 0.5891], ["N", 0.3363, 0.5012, 0.5876], ["N", 0.5018, 0.8304, 0.587], ["N", 0.4891, 0.3226, 0.5891], ["N", 0.6679, 0.6597, 0.5878], ["N", 0.8405, 0.0003, 0.5896], ["N", 0.6727, 0.1635, 0.591], ["N", 0.833, 0.495, 0.59], ["N", 0.9967, 0.8243, 0.5913], ["N", 0.0037, 0.3368, 0.5886], ["Ga", 0.1658, 0.665, 0.5476], ["Ga", 0.3337, 0.0, 0.5477], ["Ga", 0.1682, 0.1687, 0.547], ["Ga", 0.3339, 0.4999, 0.5464], ["Ga", 0.4995, 0.8329, 0.5459], ["Ga", 0.4976, 0.3316, 0.5474], ["Ga", 0.667, 0.6646, 0.5466], ["Ga", 0.8344, 0.0012, 0.5468], ["Ga", 0.6681, 0.1665, 0.5476], ["Ga", 0.8341, 0.5, 0.5478], ["Ga", 0.9987, 0.8305, 0.5477], ["Ga", 0.0008, 0.3347, 0.5473], ["N", 0.0, 0.5, 0.5336], ["N", 0.1667, 0.8333, 0.5336], ["N", 0.0, 0.0, 0.5336], ["N", 0.1667, 0.3333, 0.5336], ["N", 0.3333, 0.6667, 0.5336], ["N", 0.3333, 0.1667, 0.5336], ["N", 0.5, 0.5, 0.5336], ["N", 0.6667, 0.8333, 0.5336], ["N", 0.5, 0.0, 0.5336], ["N", 0.6667, 0.3333, 0.5336], ["N", 0.8333, 0.6667, 0.5336], ["N", 0.8333, 0.1667, 0.5336], ["Ga", 0.0, 0.5, 0.4915], ["Ga", 0.1667, 0.8333, 0.4915], ["Ga", 0.0, 0.0, 0.4915], ["Ga", 0.1667, 0.3333, 0.4915], ["Ga", 0.3333, 0.6667, 0.4915], ["Ga", 0.3333, 0.1667, 0.4915], ["Ga", 0.5, 0.5, 0.4915], ["Ga", 0.6667, 0.8333, 0.4915], ["Ga", 0.5, 0.0, 0.4915], ["Ga", 0.6667, 0.3333, 0.4915], ["Ga", 0.8333, 0.6667, 0.4915], ["Ga", 0.8333, 0.1667, 0.4915], ["N", 0.1667, 0.6667, 0.4778], ["N", 0.3333, 1.0, 0.4778], ["N", 0.1667, 0.1667, 0.4778], ["N", 0.3333, 0.5, 0.4778], ["N", 0.5, 0.8333, 0.4778], ["N", 0.5, 0.3333, 0.4778], ["N", 0.6667, 0.6667, 0.4778], ["N", 0.8333, 1.0, 0.4778], ["N", 0.6667, 0.1667, 0.4778], ["N", 0.8333, 0.5, 0.4778], ["N", 0.0, 0.8333, 0.4778], ["N", 1.0, 0.3333, 0.4778], ["Ga", 0.1667, 0.6667, 0.4357], ["Ga", 0.3333, 1.0, 0.4357], ["Ga", 0.1667, 0.1667, 0.4357], ["Ga", 0.3333, 0.5, 0.4357], ["Ga", 0.5, 0.8333, 0.4357], ["Ga", 0.5, 0.3333, 0.4357], ["Ga", 0.6667, 0.6667, 0.4357], ["Ga", 0.8333, 1.0, 0.4357], ["Ga", 0.6667, 0.1667, 0.4357], ["Ga", 0.8333, 0.5, 0.4357], ["Ga", 0.0, 0.8333, 0.4357], ["Ga", 1.0, 0.3333, 0.4357], ["N", 0.0, 0.5, 0.4219], ["N", 0.1667, 0.8333, 0.4219], ["N", 0.0, 0.0, 0.4219], ["N", 0.1667, 0.3333, 0.4219], ["N", 0.3333, 0.6667, 0.4219], ["N", 0.3333, 0.1667, 0.4219], ["N", 0.5, 0.5, 0.4219], ["N", 0.6667, 0.8333, 0.4219], ["N", 0.5, 0.0, 0.4219], ["N", 0.6667, 0.3333, 0.4219], ["N", 0.8333, 0.6667, 0.4219], ["N", 0.8333, 0.1667, 0.4219], ["Ga", 0.0, 0.5, 0.3799], ["Ga", 0.1667, 0.8333, 0.3799], ["Ga", 0.0, 0.0, 0.3799], ["Ga", 0.1667, 0.3333, 0.3799], ["Ga", 0.3333, 0.6667, 0.3799], ["Ga", 0.3333, 0.1667, 0.3799], ["Ga", 0.5, 0.5, 0.3799], ["Ga", 0.6667, 0.8333, 0.3799], ["Ga", 0.5, 0.0, 0.3799], ["Ga", 0.6667, 0.3333, 0.3799], ["Ga", 0.8333, 0.6667, 0.3799], ["Ga", 0.8333, 0.1667, 0.3799], ["N", 0.1667, 0.6667, 0.3661], ["N", 0.3333, 1.0, 0.3661], ["N", 0.1667, 0.1667, 0.3661], ["N", 0.3333, 0.5, 0.3661], ["N", 0.5, 0.8333, 0.3661], ["N", 0.5, 0.3333, 0.3661], ["N", 0.6667, 0.6667, 0.3661], ["N", 0.8333, 1.0, 0.3661], ["N", 0.6667, 0.1667, 0.3661], ["N", 0.8333, 0.5, 0.3661], ["N", 0.0, 0.8333, 0.3661], ["N", 1.0, 0.3333, 0.3661], ["H", 0.3333, 1.0, 0.3442], ["H", 0.1667, 0.1667, 0.3442], ["H", 0.3333, 0.5, 0.3442], ["H", 0.5, 0.8333, 0.3442], ["H", 0.6667, 0.6667, 0.3442], ["H", 0.6667, 0.1667, 0.3442], ["H", 0.8333, 0.5, 0.3442], ["H", 0.0, 0.8333, 0.3442], ["H", 1.0, 0.3333, 0.3442], ["Ga", 0.9933, 0.497, 0.9994], ["Ga", 0.1669, 0.8324, 0.999], ["Ga", 0.0047, 0.999, 0.9977], ["Ga", 0.1644, 0.3354, 0.0061], ["Ga", 0.3328, 0.6742, 0.9997], ["Ga", 0.3372, 0.1693, 0.0007], ["Ga", 0.5024, 0.5143, 0.9997], ["Ga", 0.6724, 0.8389, 0.0029], ["Ga", 0.5037, 0.0037, 0.0025], ["Ga", 0.6672, 0.3361, 0.0024], ["Ga", 0.8287, 0.6639, 0.9976], ["Ga", 0.8388, 0.1651, 0.9973], ["N", 0.1626, 0.6645, 0.013], ["N", 0.3344, 0.0028, 0.0145], ["N", 0.1688, 0.1685, 0.0124], ["N", 0.3313, 0.5046, 0.0132], ["N", 0.5023, 0.8373, 0.0152], ["N", 0.4968, 0.3417, 0.0134], ["N", 0.668, 0.6702, 0.0149], ["N", 0.8425, 0.0029, 0.0136], ["N", 0.6729, 0.1688, 0.0136], ["N", 0.8318, 0.5019, 0.0144], ["N", 0.9992, 0.8313, 0.0123], ["N", 0.9991, 0.3342, 0.0147], ["Ga", 0.1658, 0.6663, 0.0553], ["Ga", 0.333, 0.9997, 0.0562], ["Ga", 0.1664, 0.165, 0.0562], ["Ga", 0.3347, 0.5022, 0.0563], ["Ga", 0.5004, 0.8338, 0.0566], ["Ga", 0.4994, 0.3348, 0.0559], ["Ga", 0.6677, 0.6669, 0.0562], ["Ga", 0.8353, 0.0011, 0.0556], ["Ga", 0.6683, 0.1668, 0.0558], ["Ga", 0.8337, 0.5013, 0.0559], ["Ga", 0.9993, 0.8323, 0.0548], ["Ga", 0.998, 0.3334, 0.0565], ["N", 0.0, 0.5, 0.0696], ["N", 0.1667, 0.8333, 0.0696], ["N", 0.0, 0.0, 0.0696], ["N", 0.1667, 0.3333, 0.0696], ["N", 0.3333, 0.6667, 0.0696], ["N", 0.3333, 0.1667, 0.0696], ["N", 0.5, 0.5, 0.0696], ["N", 0.6667, 0.8333, 0.0696], ["N", 0.5, 0.0, 0.0696], ["N", 0.6667, 0.3333, 0.0696], ["N", 0.8333, 0.6667, 0.0696], ["N", 0.8333, 0.1667, 0.0696], ["Ga", 0.0, 0.5, 0.1117], ["Ga", 0.1667, 0.8333, 0.1117], ["Ga", 0.0, 0.0, 0.1117], ["Ga", 0.1667, 0.3333, 0.1117], ["Ga", 0.3333, 0.6667, 0.1117], ["Ga", 0.3333, 0.1667, 0.1117], ["Ga", 0.5, 0.5, 0.1117], ["Ga", 0.6667, 0.8333, 0.1117], ["Ga", 0.5, 0.0, 0.1117], ["Ga", 0.6667, 0.3333, 0.1117], ["Ga", 0.8333, 0.6667, 0.1117], ["Ga", 0.8333, 0.1667, 0.1117], ["N", 0.1667, 0.6667, 0.1254], ["N", 0.3333, 1.0, 0.1254], ["N", 0.1667, 0.1667, 0.1254], ["N", 0.3333, 0.5, 0.1254], ["N", 0.5, 0.8333, 0.1254], ["N", 0.5, 0.3333, 0.1254], ["N", 0.6667, 0.6667, 0.1254], ["N", 0.8333, 1.0, 0.1254], ["N", 0.6667, 0.1667, 0.1254], ["N", 0.8333, 0.5, 0.1254], ["N", 0.0, 0.8333, 0.1254], ["N", 1.0, 0.3333, 0.1254], ["Ga", 0.1667, 0.6667, 0.1675], ["Ga", 0.3333, 1.0, 0.1675], ["Ga", 0.1667, 0.1667, 0.1675], ["Ga", 0.3333, 0.5, 0.1675], ["Ga", 0.5, 0.8333, 0.1675], ["Ga", 0.5, 0.3333, 0.1675], ["Ga", 0.6667, 0.6667, 0.1675], ["Ga", 0.8333, 1.0, 0.1675], ["Ga", 0.6667, 0.1667, 0.1675], ["Ga", 0.8333, 0.5, 0.1675], ["Ga", 0.0, 0.8333, 0.1675], ["Ga", 1.0, 0.3333, 0.1675], ["N", 0.0, 0.5, 0.1813], ["N", 0.1667, 0.8333, 0.1813], ["N", 0.0, 0.0, 0.1813], ["N", 0.1667, 0.3333, 0.1813], ["N", 0.3333, 0.6667, 0.1813], ["N", 0.3333, 0.1667, 0.1813], ["N", 0.5, 0.5, 0.1813], ["N", 0.6667, 0.8333, 0.1813], ["N", 0.5, 0.0, 0.1813], ["N", 0.6667, 0.3333, 0.1813], ["N", 0.8333, 0.6667, 0.1813], ["N", 0.8333, 0.1667, 0.1813], ["Ga", 0.0, 0.5, 0.2233], ["Ga", 0.1667, 0.8333, 0.2233], ["Ga", 0.0, 0.0, 0.2233], ["Ga", 0.1667, 0.3333, 0.2233], ["Ga", 0.3333, 0.6667, 0.2233], ["Ga", 0.3333, 0.1667, 0.2233], ["Ga", 0.5, 0.5, 0.2233], ["Ga", 0.6667, 0.8333, 0.2233], ["Ga", 0.5, 0.0, 0.2233], ["Ga", 0.6667, 0.3333, 0.2233], ["Ga", 0.8333, 0.6667, 0.2233], ["Ga", 0.8333, 0.1667, 0.2233], ["N", 0.1667, 0.6667, 0.2371], ["N", 0.3333, 1.0, 0.2371], ["N", 0.1667, 0.1667, 0.2371], ["N", 0.3333, 0.5, 0.2371], ["N", 0.5, 0.8333, 0.2371], ["N", 0.5, 0.3333, 0.2371], ["N", 0.6667, 0.6667, 0.2371], ["N", 0.8333, 1.0, 0.2371], ["N", 0.6667, 0.1667, 0.2371], ["N", 0.8333, 0.5, 0.2371], ["N", 0.0, 0.8333, 0.2371], ["N", 1.0, 0.3333, 0.2371], ["H", 0.3333, 1.0, 0.259], ["H", 0.1667, 0.1667, 0.259], ["H", 0.3333, 0.5, 0.259], ["H", 0.5, 0.8333, 0.259], ["H", 0.6667, 0.6667, 0.259], ["H", 0.6667, 0.1667, 0.259], ["H", 0.8333, 0.5, 0.259], ["H", 0.0, 0.8333, 0.259], ["H", 1.0, 0.3333, 0.259], ["Si", 0.0017, 0.6501, 0.7676], ["O", 0.2587, 0.567, 0.7786], ["O", 0.0805, 0.8816, 0.6847], ["Si", 0.9098, 0.9917, 0.8417], ["O", 0.4416, 0.025, 0.7513], ["O", 0.7807, 0.2264, 0.6933], ["O", 0.9143, 0.7013, 0.7868], ["O", 0.6122, 0.3197, 0.6397], ["O", 0.9068, 0.873, 0.8213], ["Si", 0.8336, 0.0086, 0.7591], ["O", 0.6665, 0.8426, 0.9632], ["O", 0.3402, 0.9812, 0.6847], ["Si", 0.4455, 0.7077, 0.7113], ["Si", 0.7196, 0.0917, 0.8082], ["Si", 0.8894, 0.2208, 0.7158], ["Si", 0.5463, 0.4085, 0.8267], ["O", 0.8511, 0.2993, 0.913], ["N", 0.3066, 0.3158, 0.6904], ["N", 0.4848, 0.4906, 0.6429], ["La", 0.9439, 0.2707, 0.8574], ["Si", 0.8494, 0.3448, 0.7725], ["Si", 0.2706, 0.2537, 0.7505], ["Si", 0.3538, 0.5138, 0.6562], ["O", 0.4884, 0.8061, 0.864], ["N", 0.666, 0.036, 0.8992], ["O", 0.6076, 0.3004, 0.9649], ["Si", 0.7553, 0.9052, 0.696], ["O", 0.4268, 0.8282, 0.7849], ["O", 0.517, 0.9622, 0.6416], ["O", 0.5544, 0.7648, 0.9155], ["O", 0.9791, 0.0962, 0.7771], ["O", 0.532, 0.682, 0.7369], ["N", 0.3369, 0.5606, 0.6919], ["Si", 0.2632, 0.905, 0.8883], ["N", 0.1899, 0.5878, 0.8318], ["O", 0.7108, 0.3559, 0.7623], ["N", 0.5553, 0.0629, 0.8134], ["Si", 0.3443, 0.851, 0.9461], ["O", 0.1489, 0.7488, 0.8757], ["Si", 0.5324, 0.8286, 0.6525], ["O", 0.1116, 0.3852, 0.9353], ["N", 0.1952, 0.9907, 0.9081], ["O", 0.1665, 0.7911, 0.6431], ["N", 0.3734, 0.7271, 0.9603], ["N", 0.9061, 0.2819, 0.7479], ["N", 0.8359, 0.0384, 0.722], ["N", 0.9865, 0.5047, 0.7834], ["Si", 0.4455, 0.989, 0.7845], ["O", 0.3357, 0.7365, 0.7306], ["Si", 0.8144, 0.7665, 0.7959], ["La", 0.2204, 0.9265, 0.7305], ["La", 0.2929, 0.2049, 0.8769], ["N", 0.3455, 0.0153, 0.8616], ["O", 0.0862, 0.3387, 0.8068], ["N", 0.2203, 0.0654, 0.6408], ["O", 0.0505, 0.998, 0.9579], ["O", 0.5375, 0.4086, 0.7921], ["Si", 0.4573, 0.3576, 0.7054], ["N", 0.7811, 0.6017, 0.6455], ["O", 0.1726, 0.5225, 0.8871], ["N", 0.1912, 0.3954, 0.6427], ["Si", 0.1256, 0.6035, 0.8632], ["Si", 0.5208, 0.8755, 0.8952], ["O", 0.3234, 0.0068, 0.8015], ["O", 0.2444, 0.2391, 0.7851], ["Si", 0.1971, 0.4066, 0.9052], ["O", 0.9876, 0.6688, 0.7333], ["O", 0.7834, 0.6284, 0.9602], ["Si", 0.2127, 0.9335, 0.6612], ["Si", 0.3018, 0.7167, 0.765], ["La", 0.4611, 0.6698, 0.8275], ["Si", 0.7843, 0.4524, 0.8643], ["N", 0.4477, 0.3194, 0.7408], ["N", 0.8774, 0.1658, 0.9585], ["O", 0.7224, 0.2798, 0.8684], ["O", 0.3363, 0.1398, 0.9575], ["O", 0.0757, 0.1301, 0.8319], ["N", 0.2008, 0.8541, 0.9587], ["Si", 0.6002, 0.4096, 0.7614], ["Si", 0.4972, 0.1639, 0.947], ["O", 0.7597, 0.5268, 0.8906], ["N", 0.3725, 0.8701, 0.9103], ["N", 0.5677, 0.8398, 0.6892], ["N", 0.8018, 0.0519, 0.8329], ["O", 0.4552, 0.4631, 0.8431], ["Si", 0.0295, 0.353, 0.6567], ["Si", 0.6928, 0.7109, 0.7402], ["O", 0.6586, 0.6758, 0.8077], ["O", 0.7573, 0.7643, 0.7079], ["O", 0.3855, 0.6771, 0.6422], ["O", 0.9507, 0.5022, 0.8593], ["La", 0.9283, 0.6281, 0.6819], ["N", 0.5487, 0.2143, 0.9135], ["Si", 0.1226, 0.502, 0.8012], ["O", 0.9181, 0.2053, 0.6416], ["La", 0.0808, 0.1037, 0.6768], ["O", 0.2254, 0.369, 0.7403], ["O", 0.1776, 0.7557, 0.7696], ["O", 0.9421, 0.4471, 0.9622], ["La", 0.6288, 0.4892, 0.9291], ["O", 0.7115, 0.0209, 0.7766], ["O", 0.6846, 0.5653, 0.7474], ["Si", 0.4229, 0.077, 0.8309], ["Si", 0.6203, 0.4666, 0.6541], ["O", 0.4602, 0.241, 0.8351], ["O", 0.4842, 0.0147, 0.9603], ["O", 0.8551, 0.9638, 0.6692], ["Si", 0.1795, 0.9844, 0.9436], ["O", 0.1785, 0.1082, 0.7334], ["N", 0.6075, 0.4131, 0.6894], ["O", 0.9123, 0.9793, 0.8758], ["O", 0.654, 0.8187, 0.6371], ["La", 0.8408, 0.9879, 0.9234], ["Si", 0.9442, 0.3254, 0.9433], ["Si", 0.5171, 0.72, 0.9495], ["O", 0.3477, 0.4174, 0.9072], ["La", 0.5757, 0.1553, 0.6773], ["O", 0.7091, 0.4666, 0.8357], ["Si", 0.6828, 0.1961, 0.9004], ["Si", 0.2228, 0.3957, 0.706], ["N", 0.0488, 0.3196, 0.6937], ["Si", 0.0952, 0.1986, 0.7996], ["O", 0.1044, 0.2602, 0.887], ["O", 0.9902, 0.4737, 0.6474], ["O", 0.8114, 0.2627, 0.8038], ["O", 0.496, 0.5692, 0.9606], ["N", 0.7961, 0.8378, 0.7636]]}, "structure_after_r2scan": {"lattice_angstrom": [[9.567, 5.524, 0.0], [-9.567, 5.524, 0.0], [0.0, 0.0, 46.515]], "sites_fractional": [["Ga", 0.9949, 0.494, 0.6048], ["Ga", 0.1641, 0.8229, 0.6029], ["Ga", 0.0185, 0.9996, 0.6047], ["Ga", 0.1686, 0.3391, 0.6026], ["Ga", 0.3354, 0.6635, 0.6014], ["Ga", 0.3141, 0.1531, 0.6048], ["Ga", 0.4948, 0.4971, 0.6019], ["Ga", 0.6704, 0.8284, 0.5999], ["Ga", 0.4999, 0.9919, 0.6015], ["Ga", 0.6575, 0.3256, 0.6014], ["Ga", 0.8212, 0.6531, 0.6066], ["Ga", 0.8435, 0.1656, 0.604], ["N", 0.1643, 0.6576, 0.59], ["N", 0.3322, 0.9947, 0.5902], ["N", 0.1647, 0.1722, 0.5879], ["N", 0.3336, 0.5004, 0.5875], ["N", 0.5, 0.8293, 0.5873], ["N", 0.4875, 0.3227, 0.5891], ["N", 0.6654, 0.6596, 0.5881], ["N", 0.8437, 0.9984, 0.5909], ["N", 0.6696, 0.1613, 0.5909], ["N", 0.8297, 0.4922, 0.5899], ["N", 0.9942, 0.8216, 0.591], ["N", 0.0001, 0.3346, 0.5886], ["Ga", 0.166, 0.6648, 0.5476], ["Ga", 0.3334, 0.0002, 0.5477], ["Ga", 0.1667, 0.168, 0.5469], ["Ga", 0.3335, 0.4998, 0.5465], ["Ga", 0.4997, 0.8326, 0.5463], ["Ga", 0.4972, 0.3316, 0.5475], ["Ga", 0.6671, 0.6651, 0.547], ["Ga", 0.8363, 0.001, 0.5481], ["Ga", 0.668, 0.1664, 0.5478], ["Ga", 0.8338, 0.5, 0.548], ["Ga", 0.9979, 0.8313, 0.5484], ["Ga", 0.0005, 0.3343, 0.5474], ["N", 0.0, 0.5, 0.5336], ["N", 0.1667, 0.8333, 0.5336], ["N", 0.0, 0.0, 0.5336], ["N", 0.1667, 0.3333, 0.5336], ["N", 0.3333, 0.6667, 0.5336], ["N", 0.3333, 0.1667, 0.5336], ["N", 0.5, 0.5, 0.5336], ["N", 0.6667, 0.8333, 0.5336], ["N", 0.5, 0.0, 0.5336], ["N", 0.6667, 0.3333, 0.5336], ["N", 0.8333, 0.6667, 0.5336], ["N", 0.8333, 0.1667, 0.5336], ["Ga", 0.0, 0.5, 0.4915], ["Ga", 0.1667, 0.8333, 0.4915], ["Ga", 0.0, 0.0, 0.4915], ["Ga", 0.1667, 0.3333, 0.4915], ["Ga", 0.3333, 0.6667, 0.4915], ["Ga", 0.3333, 0.1667, 0.4915], ["Ga", 0.5, 0.5, 0.4915], ["Ga", 0.6667, 0.8333, 0.4915], ["Ga", 0.5, 0.0, 0.4915], ["Ga", 0.6667, 0.3333, 0.4915], ["Ga", 0.8333, 0.6667, 0.4915], ["Ga", 0.8333, 0.1667, 0.4915], ["N", 0.1667, 0.6667, 0.4778], ["N", 0.3333, 1.0, 0.4778], ["N", 0.1667, 0.1667, 0.4778], ["N", 0.3333, 0.5, 0.4778], ["N", 0.5, 0.8333, 0.4778], ["N", 0.5, 0.3333, 0.4778], ["N", 0.6667, 0.6667, 0.4778], ["N", 0.8333, 1.0, 0.4778], ["N", 0.6667, 0.1667, 0.4778], ["N", 0.8333, 0.5, 0.4778], ["N", 0.0, 0.8333, 0.4778], ["N", 1.0, 0.3333, 0.4778], ["Ga", 0.1667, 0.6667, 0.4357], ["Ga", 0.3333, 1.0, 0.4357], ["Ga", 0.1667, 0.1667, 0.4357], ["Ga", 0.3333, 0.5, 0.4357], ["Ga", 0.5, 0.8333, 0.4357], ["Ga", 0.5, 0.3333, 0.4357], ["Ga", 0.6667, 0.6667, 0.4357], ["Ga", 0.8333, 1.0, 0.4357], ["Ga", 0.6667, 0.1667, 0.4357], ["Ga", 0.8333, 0.5, 0.4357], ["Ga", 0.0, 0.8333, 0.4357], ["Ga", 1.0, 0.3333, 0.4357], ["N", 0.0, 0.5, 0.4219], ["N", 0.1667, 0.8333, 0.4219], ["N", 0.0, 0.0, 0.4219], ["N", 0.1667, 0.3333, 0.4219], ["N", 0.3333, 0.6667, 0.4219], ["N", 0.3333, 0.1667, 0.4219], ["N", 0.5, 0.5, 0.4219], ["N", 0.6667, 0.8333, 0.4219], ["N", 0.5, 0.0, 0.4219], ["N", 0.6667, 0.3333, 0.4219], ["N", 0.8333, 0.6667, 0.4219], ["N", 0.8333, 0.1667, 0.4219], ["Ga", 0.0, 0.5, 0.3799], ["Ga", 0.1667, 0.8333, 0.3799], ["Ga", 0.0, 0.0, 0.3799], ["Ga", 0.1667, 0.3333, 0.3799], ["Ga", 0.3333, 0.6667, 0.3799], ["Ga", 0.3333, 0.1667, 0.3799], ["Ga", 0.5, 0.5, 0.3799], ["Ga", 0.6667, 0.8333, 0.3799], ["Ga", 0.5, 0.0, 0.3799], ["Ga", 0.6667, 0.3333, 0.3799], ["Ga", 0.8333, 0.6667, 0.3799], ["Ga", 0.8333, 0.1667, 0.3799], ["N", 0.1667, 0.6667, 0.3661], ["N", 0.3333, 1.0, 0.3661], ["N", 0.1667, 0.1667, 0.3661], ["N", 0.3333, 0.5, 0.3661], ["N", 0.5, 0.8333, 0.3661], ["N", 0.5, 0.3333, 0.3661], ["N", 0.6667, 0.6667, 0.3661], ["N", 0.8333, 1.0, 0.3661], ["N", 0.6667, 0.1667, 0.3661], ["N", 0.8333, 0.5, 0.3661], ["N", 0.0, 0.8333, 0.3661], ["N", 1.0, 0.3333, 0.3661], ["H", 0.3333, 1.0, 0.3442], ["H", 0.1667, 0.1667, 0.3442], ["H", 0.3333, 0.5, 0.3442], ["H", 0.5, 0.8333, 0.3442], ["H", 0.6667, 0.6667, 0.3442], ["H", 0.6667, 0.1667, 0.3442], ["H", 0.8333, 0.5, 0.3442], ["H", 0.0, 0.8333, 0.3442], ["H", 1.0, 0.3333, 0.3442], ["Ga", 0.9907, 0.4971, 0.9999], ["Ga", 0.1667, 0.832, 0.9993], ["Ga", 0.0037, 0.9984, 0.998], ["Ga", 0.1633, 0.3354, 0.005], ["Ga", 0.333, 0.6739, 0.9994], ["Ga", 0.3363, 0.1692, 0.0006], ["Ga", 0.5028, 0.5142, 0.9989], ["Ga", 0.6718, 0.8393, 0.0023], ["Ga", 0.5029, 0.0037, 0.0022], ["Ga", 0.6675, 0.3355, 0.0024], ["Ga", 0.8308, 0.6666, 0.9985], ["Ga", 0.8392, 0.1657, 0.9968], ["N", 0.1624, 0.6638, 0.0131], ["N", 0.3347, 0.0034, 0.0147], ["N", 0.1685, 0.169, 0.0125], ["N", 0.3317, 0.5045, 0.0128], ["N", 0.5022, 0.838, 0.0152], ["N", 0.4964, 0.3418, 0.0135], ["N", 0.6672, 0.6706, 0.0148], ["N", 0.842, 0.0031, 0.0135], ["N", 0.6724, 0.1683, 0.0136], ["N", 0.8298, 0.5022, 0.0151], ["N", 0.0009, 0.8328, 0.0131], ["N", 0.9991, 0.3351, 0.0147], ["Ga", 0.1658, 0.6661, 0.0553], ["Ga", 0.3332, 0.9999, 0.0561], ["Ga", 0.1664, 0.1654, 0.0559], ["Ga", 0.3347, 0.5019, 0.0558], ["Ga", 0.5006, 0.8341, 0.0564], ["Ga", 0.4993, 0.3351, 0.0556], ["Ga", 0.6674, 0.6669, 0.0559], ["Ga", 0.8351, 0.001, 0.0553], ["Ga", 0.6682, 0.1666, 0.0556], ["Ga", 0.8332, 0.5012, 0.0562], ["Ga", 0.9995, 0.8326, 0.055], ["Ga", 0.9982, 0.3334, 0.0563], ["N", 0.0, 0.5, 0.0696], ["N", 0.1667, 0.8333, 0.0696], ["N", 0.0, 0.0, 0.0696], ["N", 0.1667, 0.3333, 0.0696], ["N", 0.3333, 0.6667, 0.0696], ["N", 0.3333, 0.1667, 0.0696], ["N", 0.5, 0.5, 0.0696], ["N", 0.6667, 0.8333, 0.0696], ["N", 0.5, 0.0, 0.0696], ["N", 0.6667, 0.3333, 0.0696], ["N", 0.8333, 0.6667, 0.0696], ["N", 0.8333, 0.1667, 0.0696], ["Ga", 0.0, 0.5, 0.1117], ["Ga", 0.1667, 0.8333, 0.1117], ["Ga", 0.0, 0.0, 0.1117], ["Ga", 0.1667, 0.3333, 0.1117], ["Ga", 0.3333, 0.6667, 0.1117], ["Ga", 0.3333, 0.1667, 0.1117], ["Ga", 0.5, 0.5, 0.1117], ["Ga", 0.6667, 0.8333, 0.1117], ["Ga", 0.5, 0.0, 0.1117], ["Ga", 0.6667, 0.3333, 0.1117], ["Ga", 0.8333, 0.6667, 0.1117], ["Ga", 0.8333, 0.1667, 0.1117], ["N", 0.1667, 0.6667, 0.1254], ["N", 0.3333, 1.0, 0.1254], ["N", 0.1667, 0.1667, 0.1254], ["N", 0.3333, 0.5, 0.1254], ["N", 0.5, 0.8333, 0.1254], ["N", 0.5, 0.3333, 0.1254], ["N", 0.6667, 0.6667, 0.1254], ["N", 0.8333, 1.0, 0.1254], ["N", 0.6667, 0.1667, 0.1254], ["N", 0.8333, 0.5, 0.1254], ["N", 0.0, 0.8333, 0.1254], ["N", 1.0, 0.3333, 0.1254], ["Ga", 0.1667, 0.6667, 0.1675], ["Ga", 0.3333, 1.0, 0.1675], ["Ga", 0.1667, 0.1667, 0.1675], ["Ga", 0.3333, 0.5, 0.1675], ["Ga", 0.5, 0.8333, 0.1675], ["Ga", 0.5, 0.3333, 0.1675], ["Ga", 0.6667, 0.6667, 0.1675], ["Ga", 0.8333, 1.0, 0.1675], ["Ga", 0.6667, 0.1667, 0.1675], ["Ga", 0.8333, 0.5, 0.1675], ["Ga", 0.0, 0.8333, 0.1675], ["Ga", 1.0, 0.3333, 0.1675], ["N", 0.0, 0.5, 0.1813], ["N", 0.1667, 0.8333, 0.1813], ["N", 0.0, 0.0, 0.1813], ["N", 0.1667, 0.3333, 0.1813], ["N", 0.3333, 0.6667, 0.1813], ["N", 0.3333, 0.1667, 0.1813], ["N", 0.5, 0.5, 0.1813], ["N", 0.6667, 0.8333, 0.1813], ["N", 0.5, 0.0, 0.1813], ["N", 0.6667, 0.3333, 0.1813], ["N", 0.8333, 0.6667, 0.1813], ["N", 0.8333, 0.1667, 0.1813], ["Ga", 0.0, 0.5, 0.2233], ["Ga", 0.1667, 0.8333, 0.2233], ["Ga", 0.0, 0.0, 0.2233], ["Ga", 0.1667, 0.3333, 0.2233], ["Ga", 0.3333, 0.6667, 0.2233], ["Ga", 0.3333, 0.1667, 0.2233], ["Ga", 0.5, 0.5, 0.2233], ["Ga", 0.6667, 0.8333, 0.2233], ["Ga", 0.5, 0.0, 0.2233], ["Ga", 0.6667, 0.3333, 0.2233], ["Ga", 0.8333, 0.6667, 0.2233], ["Ga", 0.8333, 0.1667, 0.2233], ["N", 0.1667, 0.6667, 0.2371], ["N", 0.3333, 1.0, 0.2371], ["N", 0.1667, 0.1667, 0.2371], ["N", 0.3333, 0.5, 0.2371], ["N", 0.5, 0.8333, 0.2371], ["N", 0.5, 0.3333, 0.2371], ["N", 0.6667, 0.6667, 0.2371], ["N", 0.8333, 1.0, 0.2371], ["N", 0.6667, 0.1667, 0.2371], ["N", 0.8333, 0.5, 0.2371], ["N", 0.0, 0.8333, 0.2371], ["N", 1.0, 0.3333, 0.2371], ["H", 0.3333, 1.0, 0.259], ["H", 0.1667, 0.1667, 0.259], ["H", 0.3333, 0.5, 0.259], ["H", 0.5, 0.8333, 0.259], ["H", 0.6667, 0.6667, 0.259], ["H", 0.6667, 0.1667, 0.259], ["H", 0.8333, 0.5, 0.259], ["H", 0.0, 0.8333, 0.259], ["H", 1.0, 0.3333, 0.259], ["Si", 0.9858, 0.6488, 0.7677], ["O", 0.2404, 0.5663, 0.7766], ["O", 0.0551, 0.8645, 0.6838], ["Si", 0.8939, 0.9878, 0.8401], ["O", 0.4172, 0.0252, 0.7515], ["O", 0.772, 0.2372, 0.6935], ["O", 0.8936, 0.6966, 0.7858], ["O", 0.6018, 0.311, 0.6398], ["O", 0.8972, 0.874, 0.8194], ["Si", 0.8168, 0.0094, 0.759], ["O", 0.6675, 0.8428, 0.9628], ["O", 0.3163, 0.0086, 0.6816], ["Si", 0.4277, 0.7115, 0.7114], ["Si", 0.7019, 0.0901, 0.8077], ["Si", 0.8766, 0.225, 0.716], ["Si", 0.5238, 0.3987, 0.8267], ["O", 0.8345, 0.3055, 0.9146], ["N", 0.3061, 0.3393, 0.6883], ["N", 0.477, 0.4834, 0.6427], ["La", 0.9219, 0.259, 0.8582], ["Si", 0.8342, 0.3459, 0.7728], ["Si", 0.2565, 0.2515, 0.7502], ["Si", 0.3414, 0.4911, 0.6588], ["O", 0.4843, 0.8082, 0.8639], ["N", 0.664, 0.0393, 0.8991], ["O", 0.6013, 0.2953, 0.9656], ["Si", 0.7382, 0.9063, 0.6964], ["O", 0.4111, 0.8287, 0.7842], ["O", 0.5032, 0.956, 0.6416], ["O", 0.5531, 0.7663, 0.9151], ["O", 0.9629, 0.0988, 0.7767], ["O", 0.5115, 0.6854, 0.7375], ["N", 0.3183, 0.5663, 0.6923], ["Si", 0.2517, 0.8938, 0.8889], ["N", 0.1835, 0.5991, 0.83], ["O", 0.6971, 0.3595, 0.7623], ["N", 0.5376, 0.0616, 0.8131], ["Si", 0.3424, 0.8476, 0.9461], ["O", 0.1379, 0.733, 0.8781], ["Si", 0.5176, 0.8206, 0.6524], ["O", 0.1026, 0.4087, 0.9358], ["N", 0.1832, 0.9793, 0.9088], ["O", 0.1661, 0.7947, 0.6423], ["N", 0.3758, 0.726, 0.9604], ["N", 0.8935, 0.2871, 0.7478], ["N", 0.8205, 0.0413, 0.7219], ["N", 0.9708, 0.5052, 0.784], ["Si", 0.4248, 0.9872, 0.7846], ["O", 0.3182, 0.7443, 0.73], ["Si", 0.7979, 0.7651, 0.7952], ["La", 0.2021, 0.9223, 0.7292], ["La", 0.2635, 0.1862, 0.8767], ["N", 0.3278, 0.0049, 0.8622], ["O", 0.074, 0.3415, 0.8068], ["N", 0.1687, 0.0467, 0.6371], ["O", 0.0477, 0.9947, 0.9588], ["O", 0.5152, 0.3995, 0.7921], ["Si", 0.45, 0.3615, 0.7049], ["N", 0.7734, 0.5939, 0.6452], ["O", 0.1417, 0.4887, 0.8823], ["N", 0.1802, 0.3879, 0.6425], ["Si", 0.1103, 0.5942, 0.8615], ["Si", 0.5188, 0.877, 0.895], ["O", 0.3021, 0.0, 0.8024], ["O", 0.2272, 0.2343, 0.7846], ["Si", 0.1664, 0.3885, 0.9057], ["O", 0.9724, 0.6649, 0.7332], ["O", 0.7999, 0.6426, 0.9608], ["Si", 0.1824, 0.9281, 0.6595], ["Si", 0.2847, 0.7186, 0.7646], ["La", 0.4477, 0.6673, 0.8275], ["Si", 0.7719, 0.4487, 0.8625], ["N", 0.432, 0.3169, 0.74], ["N", 0.8837, 0.1721, 0.9584], ["O", 0.7096, 0.2775, 0.8685], ["O", 0.3295, 0.1346, 0.958], ["O", 0.0597, 0.1318, 0.8317], ["N", 0.1986, 0.8494, 0.9592], ["Si", 0.5823, 0.408, 0.7615], ["Si", 0.4896, 0.1608, 0.947], ["O", 0.7592, 0.5312, 0.8889], ["N", 0.3693, 0.8683, 0.9104], ["N", 0.5518, 0.8428, 0.6893], ["N", 0.785, 0.0474, 0.8319], ["O", 0.4356, 0.4573, 0.8427], ["Si", 0.0203, 0.3504, 0.6563], ["Si", 0.6715, 0.711, 0.7405], ["O", 0.6441, 0.6732, 0.8075], ["O", 0.7351, 0.7636, 0.7083], ["O", 0.3769, 0.669, 0.6423], ["O", 0.9362, 0.4954, 0.856], ["La", 0.9082, 0.6061, 0.6835], ["N", 0.5378, 0.2127, 0.9137], ["Si", 0.1098, 0.5043, 0.8007], ["O", 0.9036, 0.2029, 0.6421], ["La", 0.0621, 0.1008, 0.6799], ["O", 0.2118, 0.367, 0.7402], ["O", 0.1609, 0.7578, 0.7696], ["O", 0.9195, 0.4421, 0.964], ["La", 0.6543, 0.4925, 0.9305], ["O", 0.6936, 0.0218, 0.7758], ["O", 0.6609, 0.5642, 0.7476], ["Si", 0.404, 0.0695, 0.8314], ["Si", 0.6122, 0.4601, 0.6538], ["O", 0.4366, 0.2322, 0.836], ["O", 0.4813, 0.0133, 0.9604], ["O", 0.8418, 0.9651, 0.67], ["Si", 0.1735, 0.9774, 0.9442], ["O", 0.1649, 0.1101, 0.7314], ["N", 0.5999, 0.4105, 0.6893], ["O", 0.8999, 0.9693, 0.8739], ["O", 0.6443, 0.8156, 0.638], ["La", 0.8482, 0.9982, 0.9217], ["Si", 0.933, 0.33, 0.9437], ["Si", 0.5196, 0.7195, 0.9488], ["O", 0.3121, 0.3914, 0.9054], ["La", 0.5633, 0.1465, 0.6771], ["O", 0.6875, 0.4567, 0.835], ["Si", 0.6715, 0.1956, 0.9007], ["Si", 0.2095, 0.403, 0.7067], ["N", 0.0372, 0.3199, 0.6937], ["Si", 0.0797, 0.2003, 0.7992], ["O", 0.053, 0.2288, 0.8946], ["O", 0.9845, 0.4733, 0.6469], ["O", 0.7951, 0.2609, 0.8038], ["O", 0.5026, 0.5683, 0.9594], ["N", 0.7793, 0.8386, 0.7633]]}, "definitions": "The barrier for holes is the channel's valence edge less the insulator's, and that for electrons is the insulator's conduction edge less the channel's. By our own rule, the glass's valence edge passes over one filled level for every 20 anions, which in oxides usually puts it 0.2 to 0.7 eV under the highest, and with nitrogen can put it further. Its conduction edge passes over up to as many empty levels that are spread over fewer than ten atoms.", "run_times": ["r²SCAN and HSE06 on the channel's crystal (4 atoms): 11 s on 16 vCPUs (Intel Xeon).", "melt, quench and vibrations of the glass with PET-MAD, 6 runs (114 atoms): 2,198 to 2,307 s each on 4 vCPUs (AMD EPYC).", "r²SCAN relaxation of the glass in the DFT code, 6 runs (114 atoms): 199 to 964 s each on 16 vCPUs (AMD EPYC, Intel Xeon).", "levels of the glass in the DFT code, once with HSE06 and twice with dielectric-dependent PBE0, 6 runs (114 atoms): 216 to 518 s each on 16 vCPUs (AMD EPYC, Intel Xeon).", "melt and quench of the insulator on the channel with PET-MAD, 10 runs (295 atoms): 745 to 1,909 s each on 16 vCPUs (AMD EPYC, Intel Xeon).", "r²SCAN relaxation of the stack in the DFT code, 10 runs (385 atoms): 384 to 1,201 s each on 16 vCPUs (AMD EPYC, Intel Xeon)."]}